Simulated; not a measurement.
{"formula": "C5H13NO", "space_group": "P2_12_12_1", "property": "spin–orbit splittings at the band edges", "method": {"name": "r²SCAN with spin–orbit coupling", "program": "dft", "known_error": "In our tests on 11 semiconductors with no atom heavier than tellurium, r²SCAN's split-off energies were typically 5% under the measured ones (in Carrier and Wei, arXiv:cond-mat/0403409), while its gaps are usually too narrow, and its spin splittings have had only one test against measurement (Sakano et al., arXiv:1205.3005)."}, "notes": ["The bands, and so the gap, were made self-consistent with spin–orbit coupling, with no atom moved.", "Coordinates of k are in the reciprocal axes of the conventional cell.", "The remaining notes are on the crystal's structure and ground state.", "In a crystal of molecules, the gap in r²SCAN+rVV10 was typically 35 to 45% narrower than by G₀W₀ in our tests."], "structure": {"cell": {"a": 4.688, "b": 8.506, "c": 14.836}, "sites": [["C", "4a", 0.1427, 0.245, 0.3512], ["C", "4a", 0.1549, 0.5284, 0.4021], ["C", "4a", 0.2233, 0.3086, 0.8833], ["C", "4a", 0.2161, 0.4839, 0.4999], ["C", "4a", 0.226, 0.5937, 0.8359], ["H", "4a", -0.0058, 0.6035, 0.8478], ["H", "4a", 0.0081, 0.8097, 0.6066], ["H", "4a", 0.0536, 0.5256, 0.0108], ["H", "4a", 0.0771, 0.0325, 0.1084], ["H", "4a", 0.0912, 0.7549, 0.1534], ["H", "4a", 0.084, 0.0592, 0.275], ["H", "4a", 0.1173, 0.4755, 0.7208], ["H", "4a", 0.1192, 0.3726, 0.5199], ["H", "4a", 0.1356, 0.5742, 0.5455], ["H", "4a", 0.1942, 0.2049, 0.4193], ["H", "4a", 0.1851, 0.7782, 0.4294], ["H", "4a", 0.2314, 0.3544, 0.204], ["H", "4a", 0.2636, 0.2692, 0.8145], ["O", "4a", 0.2437, 0.1364, 0.2865], ["N", "4a", 0.2197, 0.4537, 0.2421]], "relaxed_in": "r²SCAN+rVV10", "starting_structure": "a measured one from the Crystallography Open Database"}, "values": {"r²SCAN_gap_without_the_coupling_eV": 5.93, "r²SCAN_gap_with_the_coupling_eV": 5.93, "valence_top_at": "near k = (0.33, 0, 0)", "conduction_bottom_at": "zone-boundary point k = (0, 0, 0.5)", "valence_spin_splitting_meV": 1, "conduction_spin_splitting_meV": 0}, "ground_state": {"method": "r²SCAN+rVV10", "program": "dft", "energy_above_hull_meV_per_atom": 81, "magnetic_order": "none"}, "notes_on_the_results": {"notes": ["Without the coupling, neither edge is a threefold level that lies clear of the other bands, so no split-off energy is given.", "Spins at the valence edge: the band's two branches lie 1.4 meV apart. The edge is a valley away from the k-points at which time reversal makes them meet, so it has no linear coefficient.", "Spins at the conduction edge: the band's two branches lie within 1 meV of each other. At the zone-boundary point k = (0, 0, 0.5) the level is fourfold, or nearly, so no one linear coefficient describes it.", "The remaining notes are on the crystal's structure and ground state.", "Its volume ends 8% smaller than in the measured structure from which it began. The calculation leaves out thermal and zero-point expansion.", "Another structure of this formula, a measured one (COD 2208367) in space group P2_1/c, made of separate C₅H₁₁N and H₂O groups, lies 19 meV per atom below the crystal."]}, "run_times": {"this_property": ["r²SCAN single point, 2 runs (80 atoms): 14 s (16 k-points) and 28 s (72 k-points) on 16 vCPUs (Intel Xeon).", "r²SCAN single point with band energies, 3 runs (80 atoms, 16 k-points): from 19 s (bands at 12 k-points) to 63 s (bands at 87 k-points) on 16 vCPUs (Intel Xeon), summing to 2.3 min.", "r²SCAN+SOC single point with band energies (80 atoms, 16 k-points, with a search for the band edges over many further k-points): 3.3 min on 16 vCPUs (Intel Xeon).", "Together these used 1.7 vCPU-hours."]}}